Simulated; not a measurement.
{"formula": "BiScO4", "space_group": "Cmmm", "property": "point defect", "of": {"defect": "interstitial O"}, "method": {"name": "r²SCAN supercell at one k-point, searched from several starting structures in PBEsol, relaxed in VASP, given its energies by single points in our DFT code, corrected for its size, and set against HSE06's band edges", "program": "VASP 6.6.1 for the supercells' structures, with our DFT code for their energies, our DFT code for the band edges and the permittivity, and pydefect 0.10.1 for the correction", "known_error": "This sort of defect wasn't checked systematically, but donors' levels deeper than 0.1 eV were 0.4 eV from measured ones on average, and anion vacancies' 0.6 eV; formation energies were 0.5 eV off for Schottky and Frenkel pairs, nearly all in halides, and a like calculation of neutral oxygen vacancies was 0.8 eV off. All those tests but the oxygen vacancies' had VASP's energies for the supercells, and not our DFT code's. The cells weren't relaxed again in our DFT code, which would usually change the energies only slightly."}, "notes": ["Charges from +2 to −2 were calculated, in a supercell of 72 atoms whose images lie 9.7 Å apart. There, at one mean-value k-point, away from Γ, VASP relaxed 17 defect structures with PBEsol, and then, with r²SCAN, the best at each charge that the defect held. A relaxation stops, often at its first step in the second functional, once it is predicted to gain under 4 meV more in the first or 8 meV in the second, and that gain is counted. One that runs out of steps may have up to 50 meV left. The size correction (after Kumagai and Oba) uses a static permittivity of 16.5 to 17.6 by axis."], "caution": "Some of these results are doubtful; see the notes after them.", "values": {"host_band_gap_eV": 1.75, "stable_charges": [2, 1, 0], "transition_levels": [{"charges": "+2/+1", "above_valence_band_eV": 0.05, "below_conduction_band_eV": 1.7}, {"charges": "+1/0", "above_valence_band_eV": 0.98, "below_conduction_band_eV": 0.77}], "formation_energy_with_fermi_level_at_valence_band_top_eV": {"+2": 0.75, "+1": 0.8, "0": 1.78, "-1": 4.06}, "formation_energy_with_fermi_level_in_mid_gap_eV": 1.67, "growth_for_these_energies": {"chemical_potentials_from_elements_at_0_K_eV": {"O": 0.0}, "in_equilibrium_with": ["the phases into which the crystal would decompose, in its place"]}, "unpaired_electrons": {"+2": 0, "+1": 1, "0": 0}}, "structure": {"cell": {"a": 6.735, "b": 6.992, "c": 3.282}, "sites": [["Bi", "2a", 0, 0, 0], ["Sc", "2c", 0.5, 0, 0.5], ["O", "4g", 0.3059, 0, 0], ["O", "4j", 0, 0.1952, 0.5]], "relaxed_in": "r²SCAN", "starting_structure": "a calculated one from the Alexandria database"}, "ground_state": {"method": "r²SCAN", "program": "our DFT code", "energy_above_hull_meV_per_atom": 22, "magnetic_order": "none"}, "notes_on_the_results": {"notes": ["Aligned by the mean electrostatic potential, HSE06's valence-band top lies 0.81 eV below r²SCAN's, and its conduction-band bottom 0.26 eV above r²SCAN's, whose gap is 0.67 eV with the supercell's settings. These values leave out spin–orbit coupling, which widens the ground state's gap by 0.04 eV. Unless it is said below, a deep level stays put while those edges move, so its depth changes by that edge's shift.", "The formation energies and levels are from single points in our DFT code with r²SCAN, at the same k-point, on the structures that VASP relaxed: the perfect cell's and the defect's at charges of +2, +1, 0, −1 and −2. The elements' energies are our DFT code's too, as the chemical potentials are. The structures, the spins, the orbitals that decide which states count and the relaxation that follows a capture are VASP's. So are r²SCAN's own gap and band edges above.", "At a charge of 0, it has 1 O at 1.48 Å, and one O atom has moved 0.8 Å away from it. At a charge of +1, with one unpaired electron and 71% of the atoms' spin on two O, it has 1 O at 1.39 Å. At a charge of +2, it has 1 O at 1.46 Å.", "By these energies the crystal can't form from O₂ at 1000 K and 1 bar (−1.10 eV for O), so, of the growths that its competing phases allow, the one that needs the least of that gas is taken, whether or not it is the best. These energies put the crystal 20 meV per atom above its competing phases of other formulas, which is within the functional's error, so it is taken as level with them, which narrows the chemical potentials' range or fixes them.", "At a charge of 0 the defect can capture a hole from the valence-band top, which frees 0.98 eV. Its luminescence isn't settled, since with the atoms held the charge of +1 didn't stay on the defect, so these numbers are only for information. The atoms then move, by 2.7 amu^½ Å in mass-weighted distance, and give 0.46 eV to phonons, so the emission peaks at 0.52 eV. Of that relaxation, 0.12 eV is the correction for the cell's size, mostly for the ions' polarisation beyond it. The motion and its forces are only those within the cell. By the forces that set off that motion, the phonons' mean energy is 20 meV, and so the Huang–Rhys factor is 24. That makes the band 0.22 eV wide at half its height in the cold, and 0.37 eV at 300 K. The two states' parabolas cross 0.15 eV up, which is the classical barrier to capture without light. Any error in HSE06's gap passes into these energies.", "That near the valence-band top, and at so high a charge, (+2/+1) may not lie in the gap at all, given the error of the correction for the cell's size.", "These numbers aren't settled, and are only for information. With the Fermi level at the valence-band top, the formation energy came out at 6.28 eV at a charge of −2.", "The level (+2/+1) lies inside r²SCAN's own valence band, and would leave the gap if it moved with that edge to HSE06's. Each charge's spin was chosen at a k-point that splits degenerate levels, and in PBEsol unless another came close there, so a higher one may be the true one. Only its likeliest places were calculated, so a lower one may have been missed. Only the nearest neighbours are listed, so longer bonds may be left out.", "The remaining notes are on the crystal's structure and ground state.", "At its size, the gap in r²SCAN is typically 20 to 40% too narrow, by our tests, and can be under half the real one."]}, "run_times": {"this_property": ["Our DFT code, r²SCAN single point, 7 runs: from 5 s (6 atoms, 128 k-points) to 46 s (73 atoms, 1 k-point, spin-polarised, charged cell) on 4 vCPUs, summing to 3.1 min.", "Our DFT code, HSE06 single point with band energies (6 atoms, 216 k-points, bands at 1 k-point): 31 s on 16 vCPUs (AMD EPYC).", "Our DFT code, r²SCAN single point with band energies (6 atoms, 216 k-points, bands at 4 k-points): 6 s on 4 vCPUs (AMD EPYC).", "Our DFT code, r²SCAN DFPT Γ-point phonons, permittivity and Born charges with their ground state (6 atoms, 512 k-points, further k-points of its own for the field's response): 42 s on 16 vCPUs (AMD EPYC).", "pydefect, finite-size charge corrections, 18 runs: 2 to 3 s each on 4 vCPUs (AMD EPYC), summing to 39 s.", "Its runs, timed or not, include those on the perfect crystal, and any on an element, but not those behind its hull of competing phases."]}}